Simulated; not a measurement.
{"formula": "Bi14Mo5O36", "space_group": "C2", "property": "surface energy and band edges", "of": {"face": "(2 0 -1)", "terminations": ["half a plane of O, with O at 0.31 Å, half a plane of O at 1.08 Å and Mo at 1.17 Å beneath it as cut", "half a plane of O, with O at 0.31 Å, Bi2O2 at 0.53 Å, half a plane of O at 1.09 Å and Mo at 1.17 Å beneath it as cut"]}, "method": {"name": "r²SCAN on a slab", "program": "dft"}, "notes": ["The cut isn't flat, but goes round some atoms.", "The cut breaks 10.8 Bi–O (2.23 to 2.64 Å) bonds per nm², besides 6.9 Bi–O (2.75 to 3.03 Å) contacts, for the two new faces together.", "The slab's two sides differ, so its energy and stress are their means, and any pair of numbers is in the order of the terminations.", "The slab is bare and stoichiometric. A learned potential (PET-OMat) chose its cut.", "The values leave out spin–orbit coupling."], "caution": "Some of these results are doubtful; see the notes after them.", "structure": {"cell": {"a": 34.482, "b": 5.665, "c": 8.664, "beta": 99.48}, "sites": [["Bi", "4c", 0.0263, 0, 0.327], ["Bi", "4c", 0.0518, 0.5, 0.6067], ["Bi", "4c", 0.1049, 0.4772, 0.2676], ["Bi", "4c", 0.1301, 0.9735, 0.557], ["Bi", "4c", 0.1805, 0.0077, 0.2252], ["Bi", "4c", 0.2101, 0.5616, 0.5322], ["Bi", "4c", 0.2414, 0.0032, 0.8111], ["Mo", "2a", 0, 0.4906, 0], ["Mo", "4c", 0.0813, 0.9862, 0.94], ["Mo", "4c", 0.1611, 0.5157, 0.9007], ["O", "2b", 0, 0.2136, 0.5], ["O", "2b", 0, 0.7106, 0.5], ["O", "4c", 0.0137, 0.3199, 0.8451], ["O", "4c", 0.0393, 0.6707, 0.0896], ["O", "4c", 0.0451, 0.8552, 0.7942], ["O", "4c", 0.0683, 0.1389, 0.1049], ["O", "4c", 0.0733, 0.2666, 0.4287], ["O", "4c", 0.0764, 0.7555, 0.4466], ["O", "4c", 0.1052, 0.1895, 0.8351], ["O", "4c", 0.1181, 0.7768, 0.0165], ["O", "4c", 0.1282, 0.6139, 0.7291], ["O", "4c", 0.1497, 0.2128, 0.3777], ["O", "4c", 0.1525, 0.7272, 0.3924], ["O", "4c", 0.1559, 0.3711, 0.0839], ["O", "4c", 0.1918, 0.3157, 0.819], ["O", "4c", 0.195, 0.7467, 0.9577], ["O", "4c", 0.198, 0.9095, 0.6251], ["O", "4c", 0.2317, 0.7313, 0.3422], ["O", "4c", 0.2329, 0.2142, 0.3064]], "relaxed_in": "r²SCAN", "starting_structure": "a calculated one from the Materials Project", "slab": {"atoms": 165, "thickness_A": 24.6, "surface_cell": {"a": 5.66, "b": 18.2, "gamma": 81.0}}}, "values": {"mean_surface_energy_J_per_m2": null, "ionisation_energy_eV": null, "electron_affinity_eV": null}, "ground_state": {"method": "r²SCAN", "program": "dft", "energy_above_hull_meV_per_atom": 1, "magnetic_order": "none"}, "notes_on_the_results": {"notes": ["As cut, the slab has an electric field inside, from a polar cut or from charge that passes between its sides, and it wasn't relaxed. Another termination of this face needn't have one. Such a field tilts a slab's levels, and makes its energy depend on its thickness. So its figures are unreliable, and none is given as a value.", "The remaining notes are on the crystal's structure and ground state.", "Without spin–orbit coupling, a wide gap in r²SCAN of an oxide of Bi is typically within about 10% of the measured edge of absorption."], "on_the_method": {"known_error": "None applies, since it gives no value."}}, "run_times": {"this_property": ["The learned potential PET-OMat, first guess at the structure, which DFT may not use (55 atoms): 21 s on 4 vCPUs (Intel Xeon).", "The learned potential PET-OMat, screening and relaxations of candidate slabs, 6 runs: from 11 s (at most 128 atoms) to 16 min (at most 128 atoms, 8 faces) on 16 vCPUs, summing to 42 min.", "r²SCAN single point, 25 runs: from 17 s (55 atoms, 6 k-points, cell with vacuum) to 20 min (165 atoms, 30 k-points, cell with vacuum) on 16 vCPUs (AMD EPYC), summing to 1.9 h.", "r²SCAN single point, 3 runs (cell with vacuum): from 12 min (165 atoms, 40 k-points) to 47 min (275 atoms, 18 k-points) on 32 vCPUs, summing to 85 min.", "r²SCAN relaxation in a fixed cell, 7 runs (cell with vacuum): from 40 s (55 atoms, 6 k-points, 9 steps) to 39 min (165 atoms, 8 k-points, 14 steps) on 16 vCPUs, summing to 61 min.", "r²SCAN single point with band energies, 4 runs: from 30 s (55 atoms, 15 k-points, bands at 1 k-point) to 17 min (165 atoms, 30 k-points, bands at 14 k-points, cell with vacuum) on 16 vCPUs (AMD EPYC), summing to 26 min.", "HSE06 single point with band energies (55 atoms, 15 k-points, bands at 6 k-points): 3.0 min on 32 vCPUs (AMD EPYC).", "HSE06 single point, 2 runs (55 atoms, 6 k-points, cell with vacuum): 18 to 21 min each on 16 vCPUs (AMD EPYC).", "Together these used 123 vCPU-hours.", "These runs were for 7 cuts of its faces together."]}}